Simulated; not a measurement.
{"formula": "HfNiAu", "space_group": "I4mm", "property": "relaxed structure and formation energy", "method": {"name": "r²SCAN", "program": "our DFT code", "known_error": "On alloys and other crystals with few anions or none in our tests, it missed measured formation enthalpies by 0.05 eV per atom and volumes by 1.5% on average. Its competing phases and elements may have used one too. Put on one zero, their energies agreed within 0.13 meV per atom in nine of ten, but about one magnetic run in fifty ended in another state."}, "notes": ["A learned potential took the relaxation's first steps, and DFT finished it. No distortion of lower symmetry was looked for, except any that an order of spins or orbitals brings, so the crystal may be unstable against one.", "The values with spin–orbit coupling rest on a further run, with no atom moved. All the others leave it out. In our tests on six compounds, our DFT code and VASP differed by 0.01 eV per atom on average in the coupling's effect on the formation energy.", "The hull is built from a list of measured and predicted phases of these elements, in the same method. Most of those were relaxed by a learned potential and then loosely by DFT, which in a few left the potential's cell as it was.", "In our tests the cohesive energies of 22 transition metals missed by 0.4 eV per atom on average, and a compound carries its elements' errors in proportion.", "The states at the Fermi level are averaged over about 0.1 eV.", "The formation energy is relative to hcp Hf, ferromagnetic fcc Ni and fcc Au.", "Our list of phases has no other structure of this formula, so none was compared."], "structure": {"cell": {"a": 3.367, "c": 8.545}, "sites": [["Hf", "2a", 0, 0, 0], ["Ni", "2a", 0, 0, 0.3507], ["Au", "2a", 0, 0, 0.6782]], "relaxed_in": "r²SCAN", "before_relaxation": {"source": "a calculated one, made by putting other elements into a structure from the Materials Project or the Crystallography Open Database and relaxing it with the learned potential PET-OMat", "space_group": "I4mm", "cell": {"a": 3.389, "c": 8.571}, "sites": [["Hf", "2a", 0, 0, 0], ["Ni", "2a", 0, 0, 0.3508], ["Au", "2a", 0, 0, 0.6777]]}}, "values": {"formation_energy_eV_per_atom": -0.552, "energy_above_hull_meV_per_atom": 16, "cohesive_energy_eV_per_atom": 5.36, "band_gap_eV": 0.0, "states_at_fermi_level_per_eV_per_atom": 0.34, "unenhanced_sommerfeld_coefficient_mJ_per_K2_per_mol_of_atoms": 0.81, "density_g_per_cm3": 14.88, "volume_Å3_per_atom": 16.15, "magnetic_order": "none", "formation_energy_with_spin_orbit_eV_per_atom": -0.578, "band_gap_with_spin_orbit_eV": 0.0, "states_at_fermi_level_with_spin_orbit_per_eV_per_atom": 0.35, "dimensions_of_bonding": 3, "is_polar": true, "nearest_neighbours_Å": {"Hf–Ni": 2.7, "Hf–Au": 2.75}, "neighbours": {"Hf": "5 Ni (4 at 2.70 and 1 at 3.00 Å), 5 Au (1 at 2.75 and 4 at 2.83 Å) and 4 Hf at 3.37 Å", "Ni": "5 Hf (4 at 2.70 and 1 at 3.00 Å) and 5 Au at 2.80 Å", "Au": "5 Hf (1 at 2.75 and 4 at 2.83 Å) and 5 Ni at 2.80 Å"}, "shortest_distances_of_other_pairs_Å": {"Ni–Ni": 3.37, "Au–Au": 3.37}, "lowest_mixture_of_other_formulas": [{"formula": "Hf2NiAu3", "space_group": "P4mm", "share_of_atoms": 0.571, "formation_energy_eV_per_atom": -0.586, "structure_is_from": "OQMD"}, {"formula": "Hf2Ni2Au", "space_group": "P4/mbm", "share_of_atoms": 0.238, "formation_energy_eV_per_atom": -0.581, "structure_is_from": "OQMD"}, {"formula": "HfNi3", "space_group": "P6_3/mmc", "share_of_atoms": 0.191, "formation_energy_eV_per_atom": -0.501}], "energy_above_that_mixture_meV_per_atom": 16}, "notes_on_the_results": {"notes": ["No lower state came from starting with parallel spins."]}, "run_times": {"relaxation_and_ground_state": ["Our DFT code, r²SCAN single point, 4 runs (3 atoms): from 5 s (200 k-points, spin-polarised) to 11 s (800 k-points, spin-polarised, light settings) on 4 vCPUs, summing to 30 s.", "Our DFT code, r²SCAN relaxation (3 atoms, 864 k-points, 5 steps): 7 s on 4 vCPUs (AMD EPYC 9R45).", "Our DFT code, r²SCAN relaxation (3 atoms, 4,608 k-points, 5 steps): 11 s on 16 vCPUs (AMD EPYC).", "Our DFT code, r²SCAN single point with band energies (3 atoms, 864 k-points, bands at 387 k-points): 12 s on 4 vCPUs (AMD EPYC).", "Our DFT code, r²SCAN single point with density of states (3 atoms, 3,087 k-points): 21 s on 4 vCPUs (Intel Xeon 6975P-C).", "Our DFT code, r²SCAN+SOC single point with density of states (3 atoms, 3,087 k-points): 16 s on 16 vCPUs (AMD EPYC).", "Together these used 12 vCPU-minutes."]}}